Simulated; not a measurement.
{"formula": "C8H20Cl4N2Pb", "space_group": "P2_1/c", "property": "point defect", "of": {"defect": "S on Cl's site", "site": ["Cl", "4e", 0.0433, 0.6917, 0.2179]}, "method": {"name": "r²SCAN+rVV10 supercell at one k-point, searched from several starting structures in PBEsol, corrected for its size, and set against HSE06's band edges", "program": "VASP 6.6.1, with our DFT code for the band edges and the permittivity, and pydefect 0.10.1 for the correction", "known_error": "Twenty-four acceptors' levels were 0.26 eV from measured ones on average, and mostly too deep, and localised holes were up to 0.8 eV too deep; formation energies were 0.5 eV off for Schottky and Frenkel pairs, nearly all in halides, and a like calculation of neutral oxygen vacancies was 0.8 eV off."}, "notes": ["Only the nearest neighbours are listed, so longer bonds may be left out. In such a compound of Pb, HSE06's gap may be too wide as well as too narrow, and the levels' depths err with it. The edges' error also passes into the formation energies of charged states, and of those with a shallow or localised carrier.", "The remaining notes are on the crystal's structure and ground state.", "Without spin–orbit coupling, the gap in r²SCAN+rVV10 of a halide of Tl or Pb is typically about 10% too narrow.", "With spin–orbit coupling a gap in r²SCAN+rVV10 is usually too narrow, so it needn't be nearer the real one than the gap without."], "caution": "Some of these results are doubtful; see the notes after them.", "values": {"host_band_gap_eV": 3.9, "stable_charges": [0, -1], "further_charges_may_be_stable": true, "transition_levels": [{"charges": "0/-1", "above_valence_band_eV": 1.71, "below_conduction_band_eV": 2.18, "kind": "hole localised at the defect"}], "formation_energy_with_fermi_level_at_valence_band_top_eV": {"+1": 0.87, "0": 0.7, "-1": 2.41}, "formation_energy_with_fermi_level_in_mid_gap_eV": 0.47, "growth_for_these_energies": {"chemical_potentials_from_elements_at_0_K_eV": {"S": 0.0, "Cl": -1.52}, "in_equilibrium_with": ["the phases into which the crystal would decompose, in its place", "elemental C", "elemental S", "solid CH₄ from the Materials Project", "solid PbCl₂ from the Materials Project", "solid PbS from the Materials Project"]}, "unpaired_electrons": {"0": 1, "-1": 0}, "capture_of_a_carrier": {"charge_before": 0, "captures": "electron", "zero_phonon_line_eV": 2.18, "relaxation_energy_eV": 0.88, "mean_phonon_energy_meV": 64, "huang_rhys_factor": null, "classical_barrier_to_nonradiative_capture_eV": 0.48, "emission_peak_if_radiative_eV": 1.3, "emission_width_at_300_K_eV": 0.61}}, "structure": {"cell": {"a": 12.918, "b": 7.61, "c": 8.031, "beta": 107.19}, "sites": [["N", "4e", 0.1915, 0.0264, 0.5289], ["H", "4e", 0.1252, 0.5235, 0.059], ["H", "4e", 0.178, 0.0255, 0.3956], ["H", "4e", 0.2014, 0.157, 0.5683], ["H", "4e", 0.2682, 0.7165, 0.0946], ["H", "4e", 0.3298, 0.618, 0.4059], ["H", "4e", 0.3404, 0.1006, 0.8361], ["H", "4e", 0.3945, 0.1088, 0.5394], ["H", "4e", 0.4118, 0.6057, 0.9652], ["H", "4e", 0.481, 0.7075, 0.2789], ["H", "4e", 0.4739, 0.5117, 0.6758], ["Pb", "2a", 0, 0, 0], ["C", "4e", 0.2898, 0.5778, 0.1153], ["C", "4e", 0.3492, 0.5379, 0.307], ["C", "4e", 0.3933, 0.5314, 0.0687], ["C", "4e", 0.4562, 0.57, 0.2614], ["Cl", "4e", 0.0433, 0.6917, 0.2179], ["Cl", "4e", 0.2253, 0.0748, 0.1506]], "relaxed_in": "r²SCAN+rVV10", "starting_structure": "a measured one from the Crystallography Open Database"}, "ground_state": {"method": "r²SCAN+rVV10", "program": "our DFT code", "energy_above_hull_meV_per_atom": 116, "magnetic_order": "none"}, "notes_on_the_results": {"notes": ["By its imaginary polar vibration the perfect crystal would distort at 0 K, and these numbers are for the undistorted form.", "Charges from +1 to −1 were calculated, in a supercell of 140 atoms whose images lie 11.1 Å apart. There, at one mean-value k-point, away from Γ, VASP relaxed eleven defect structures with PBEsol, and then, with r²SCAN+rVV10, the best at each charge that the defect held. A relaxation stops, often at its first step in the second functional, once it is predicted to gain under 4 meV more in the first or 8 meV in the second, and that gain is counted. One that runs out of steps may have up to 50 meV left. The size correction (after Kumagai and Oba) uses a static permittivity taken as 4.4 to 8.5 by axis. In our DFT code's perturbation theory with r²SCAN a polar vibration is imaginary, at 24i cm⁻¹, so the crystal has no static permittivity of its own, and that vibration is taken as real and very soft. Of two sites it is on the one that is lowest at a charge of −1, by 0.27 eV in PBEsol. Its other charges were started only there, and on another site its levels may differ.", "Aligned by the mean electrostatic potential, HSE06's valence-band top lies 0.28 eV below r²SCAN+rVV10's, and its conduction-band bottom 0.18 eV above r²SCAN+rVV10's, whose gap is 3.44 eV with the supercell's settings. These values leave out spin–orbit coupling, which narrows the ground state's gap by 0.84 eV. Unless it is said below, a deep level stays put while those edges move, so its depth changes by that edge's shift.", "At the level (0/−1) the hole is localised on a single S (one with 1 H neighbour). Its energy is taken from the orbital that it empties, in the distorted cell with that orbital filled, since r²SCAN would spread it out, and moves with the valence-band top from r²SCAN to HSE06. It isn't known whether the defect can turn positive, since no starting structure put a second hole into the first one's distortion.", "At a charge of −1, it has 1 H at 2.09 Å, where Cl had 1 H at 2.28 Å. At a charge of 0 the defect has the localised hole. 85% of its orbital is on one S. The S's bond to H, of 2.09 Å, lengthens by 0.21 Å.", "At a charge of +1 it or the atoms near it can rearrange, but the best such structure that was found misses being stable by 0.17 eV where it comes nearest: it has 1 Cl at 2.05 Å and 1 H at 2.32 Å, where Cl had 1 H at 2.28 Å, and lies 0.3 Å off the site, and one Cl atom has moved 2.6 Å towards the defect's site.", "By these energies the crystal can't form from Cl₂, H₂ and N₂ at 1000 K and 1 bar (−1.20 eV for Cl, −0.71 eV for H and −1.03 eV for N), so, of the growths that its competing phases allow, the one that needs the least of those gases is taken, whether or not it is the best. These energies put the crystal 116 meV per atom above its competing phases of other formulas, so it is taken as level with them, which narrows the chemical potentials' range or fixes them.", "At a charge of 0 the defect can capture an electron from the conduction-band bottom, which frees 2.18 eV. The atoms then move, by 4.3 amu^½ Å in mass-weighted distance, and give 0.88 eV to phonons, so the emission peaks at 1.30 eV. Of that relaxation, 0.36 eV is the correction for the cell's size, mostly for the ions' polarisation beyond it. The motion and its forces are only those within the cell. By the forces that set off that motion, the phonons' mean energy is 64 meV, and so the Huang–Rhys factor is 14. That makes the band 0.56 eV wide at half its height in the cold, and 0.61 eV at 300 K. The two states' parabolas cross 0.48 eV up, which is the classical barrier to capture without light. Any error in HSE06's gap passes into these energies. Stiff modes rule the phonons' mean energy, and far softer ones the atoms' motion, so that Huang–Rhys factor can't be trusted. The electron is taken from its band's edge, though by this method it first traps itself in this crystal, by 0.25 eV, which would lower the zero-phonon line by as much. In our tests in GaN, this method's emission peaks were 0.15 to 0.9 eV too low.", "By this method a hole also traps itself in the perfect crystal, by perhaps 0.29 eV, so no more than the rest of its depth binds it to the defect.", "With the Fermi level less than 1.48 eV below the conduction-band bottom its energy is below zero, so it would form until it had pushed the Fermi level back. No growth is in equilibrium with so unstable a crystal. Its own atoms' chemical potentials are on average 0.12 eV higher than those that are used, and one element's may be many times that, which would shift the formation energies, but not the levels."]}, "run_times": {"this_property": ["Our DFT code, r²SCAN single point, 2 runs (70 atoms): 8 s (12 k-points) and 20 s (60 k-points) on 16 vCPUs (AMD EPYC).", "Our DFT code, r²SCAN single point with band energies, 2 runs (70 atoms, 12 k-points): 11 s (bands at 10 k-points) and 22 s (bands at 44 k-points) on 16 vCPUs (AMD EPYC).", "Our DFT code, HSE06 single point with band energies (70 atoms, 12 k-points, bands at 1 k-point): 2.5 min on 32 vCPUs (AMD EPYC).", "Our DFT code, r²SCAN single point with band energies (70 atoms, 24 k-points, bands at 4 k-points): 26 s on 16 vCPUs (Intel Xeon).", "Our DFT code, r²SCAN DFPT Γ-point phonons, permittivity and Born charges with their ground state (70 atoms, 12 k-points, further k-points of its own for the field's response): 2.1 min on 16 vCPUs (AMD EPYC).", "pydefect, finite-size charge corrections, 21 runs: 2 to 10 s each on 4 vCPUs, summing to 1.8 min.", "Its runs, timed or not, include those on the perfect crystal, and any on an element, but not those behind its hull of competing phases."]}}